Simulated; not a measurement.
{"formula": "Cs2Cu(SeO3)2", "space_group": "C2/m", "property": "band gap", "method": {"name": "HSE06, without phonons or spin–orbit coupling", "program": "dft", "known_error": "In our tests on nine magnetic oxides of copper, HSE06's gap was always wider than the measured one, by 1.4 eV on average."}, "notes": ["Whether the gap is direct is judged in the zone of the magnetic cell, which is twice as large as the crystal's primitive cell and folds its bands.", "Excitations within a partly filled d shell can absorb light far below this gap.", "The remaining notes are on the crystal's structure and ground state.", "r²SCAN binds monovalent Cu in oxides too weakly against divalent Cu and the metal, by about 0.1 eV for each Cu atom in our test against measurement. So it makes Cu₂O unstable against CuO and Cu, though the real one is stable.", "r²SCAN can choose the wrong magnetic order, or give one to a crystal that really has none."], "structure": {"cell": {"a": 13.709, "b": 5.309, "c": 7.614, "beta": 122.01}, "sites": [["Cs", "4i", 0.1996, 0, 0.7135], ["Cu", "2a", 0, 0, 0], ["Se", "4i", 0.4738, 0, 0.7069], ["O", "4i", 0.383, 0, 0.1485], ["O", "8j", 0.0738, 0.2453, 0.2206]], "relaxed_in": "r²SCAN", "starting_structure": "a calculated one from the Alexandria database"}, "values": {"band_gap_eV": 3.03, "gap_type": "direct", "least_direct_gap_eV": 3.03, "sizes_of_the_largest_moments_within_atomic_spheres_μB": {"Cu": 0.72}}, "ground_state": {"method": "r²SCAN", "program": "dft", "energy_above_hull_meV_per_atom": 53, "band_gap_eV": 1.25, "magnetic_order": "antiferromagnetic"}, "run_times": {"this_property": ["HSE06 single point with band energies (22 atoms, 25 k-points, bands at 7 k-points, spin-polarised): 2.2 min on 16 vCPUs (Intel Xeon)."]}}